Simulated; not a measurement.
{"formula": "EuTe", "space_group": "Fm-3m", "property": "sound speeds, the Debye temperature, and rough estimates of the thermal conductivity", "method": {"name": "Christoffel's equation for sound, starting from the crystal as relaxed in vdW-DF2", "program": "VASP 6.6.1", "run_in": "vdW-DF2", "by_quantity": ["Debye temperature, longitudinal speed of sound, transverse speed of sound: vdW-DF2, from the elastic constants"], "in_general": "The elastic constants, from strained cells in the ground state's own method, give the speeds and the Debye temperature. Cahill's model gives the conductivity of a glass, and Slack's formula a rough one for the crystal, with no scattering calculated and the anharmonicity guessed from Poisson's ratio. In our test on 51 measured crystals, with r²SCAN's elastic constants, Slack's was typically off by a factor of 2.6, either way. The ground state's own program gives the stresses. Our own scripts fit the elastic constants to them, and apply the published formulas.", "caveats": ["The ground state's runs didn't search the filling of the open d or f shell, so a state of lower energy, perhaps with a gap, may have been missed."]}, "structure": {"cell": {"a": 6.74}, "sites": [["Eu", "4a", 0, 0, 0], ["Te", "4b", 0.5, 0.5, 0.5]], "relaxed_in": "vdW-DF2", "starting_structure": "a measured one from the Crystallography Open Database"}, "values": {"longitudinal_sound_speed_of_a_polycrystal_in_km/s": 3.14, "shear_sound_speed_of_a_polycrystal_in_km/s": 1.88, "Debye_mean_of_the_sound_speeds_in_km/s": 2.05, "highest_sound_speed_in_any_direction_in_km/s": 3.57, "lowest_sound_speed_in_any_direction_in_km/s": 1.59, "acoustic_impedance_of_a_polycrystal_in_MRayl": 19.0, "Debye_temperature_from_the_elastic_constants_in_K": 181, "least_lattice_thermal_conductivity_at_300_K_by_Cahill's_model_in_W/(m_K)": 0.33, "lattice_thermal_conductivity_at_300_K_by_Slack's_formula_in_W/(m_K)": null}, "notes_on_the_results": {"notes": ["Sound, from the elastic constants by VASP's vdW-DF2: in a polycrystal 3.14 km/s lengthwise and 1.88 in shear, from a bulk modulus of 31.0 GPa, a shear modulus of 21.5 GPa and a density of 6.07 g/cm³. Its acoustic impedance is 19.0 MRayl.", "The three waves' speeds in km/s are 3.57, 1.59 and 1.59 along a. Over all directions they range from 1.59 to 3.57.", "Debye temperature: 181 K, from a mean speed of 2.05 km/s, which is over the single crystal's directions and weights the slowest waves most.", "Cahill's model gives 0.33 W/(m K) at 300 K for the conductivity that its lattice would have as a glass, which is roughly the least that it could have.", "In vdW-DF2 it is a metal, whose electrons carry and scatter heat, so Slack's estimate is left out."]}, "run_times": {"this_calculation": ["The learned potential PET-OMat, finite-difference Hessian to precondition DFT's relaxation, 3 runs (2 atoms): 1 s each on 4 vCPUs (AMD EPYC), summing to 3 s.", "VASP, vdW-DF2 relaxation in a fixed cell for the elastic constants, 3 runs (2 atoms, 17×17×17 k-mesh, spin-polarised, 1 step): 91 s to 5.0 min each on 16 vCPUs (AMD EPYC), summing to 11 min.", "Together these used 2.9 vCPU-hours."]}}